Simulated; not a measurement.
{"formula": "Mg14CoMnO16", "space_group": "P4/mmm", "property": "Bader charges", "method": {"name": "r²SCAN+U (U = 2.3 eV on Co and 1.7 eV on Mn), with Bader's analysis of the density", "program": "our DFT code", "known_error": "In our tests on over 100 crystals, our DFT code's and VASP's mean charges of an element differed by 0.01 e in the median, and by about 0.3 e at most, in perchlorates, where our DFT code's match a calculation with all the electrons."}, "notes": ["Sites are numbered by element in the order of the structure's list, and are given only where an element's atoms differ by 0.05 e or more.", "A Bader charge is not an oxidation state: in a salt it's usually smaller, and in an alloy it also counts how the atoms share the space.", "Our own script averages the atoms' charges, and gives any maximum of the density on a bond between two like atoms of a non-metal or metalloid to those atoms.", "The remaining notes are on the crystal's structure and ground state.", "In our tests on oxides, the gap in r²SCAN with a U missed measured ones by 0.5 eV on average, and was about as often too wide as too narrow.", "r²SCAN+U can choose the wrong magnetic order, or give one to a crystal that really has none."], "caution": "The crystal's structure or ground state is in some doubt; see the notes after the results.", "structure": {"cell": {"a": 8.454, "c": 4.227}, "sites": [["Mg", "2e", 0, 0.5, 0.5], ["Mg", "4k", 0.2488, 0.2488, 0.5], ["Mg", "4l", 0.2497, 0, 0], ["Mg", "4n", 0.2477, 0.5, 0], ["Co", "1b", 0, 0, 0.5], ["Mn", "1d", 0.5, 0.5, 0.5], ["O", "1a", 0, 0, 0], ["O", "1c", 0.5, 0.5, 0], ["O", "2f", 0, 0.5, 0], ["O", "4j", 0.2499, 0.2499, 0], ["O", "4m", 0.2519, 0, 0.5], ["O", "4o", 0.2428, 0.5, 0.5]], "relaxed_in": "r²SCAN+U (U = 2.3 eV on Co and 1.7 eV on Mn)", "starting_structure": "a calculated one from the Materials Project"}, "values": {"mean_charges_e": {"Mg": 1.74, "Co": 1.32, "Mn": 1.46, "O": -1.7}, "charges_of_unlike_sites_e": {"O1": -1.61, "O2": -1.65, "O3": -1.74, "O4": -1.74, "O5": -1.68, "O6": -1.7}, "mean_basin_volumes_Å3": {"Mg": 4.5, "Co": 8.8, "Mn": 8.9, "O": 13.8}}, "ground_state": {"method": "r²SCAN+U", "program": "our DFT code", "energy_above_hull_meV_per_atom": 9, "magnetic_order": "antiferromagnetic"}, "notes_on_the_results": {"notes": ["The remaining notes are on the crystal's structure and ground state.", "The lowest calculated mixture of competing phases rests on the fitted energy of Co, with which that metal's compounds are usually off by 0.1 eV for each of its atoms, and seldom by over 0.3. Alloys and other metal-rich compounds of Co are left out in r²SCAN+U, and one of them might lower the mixture."]}, "run_times": {"this_property": ["Our DFT code, r²SCAN+U single point with Bader charges (64 atoms, 96 k-points, spin-polarised): 2.4 min on 16 vCPUs (AMD EPYC)."]}}